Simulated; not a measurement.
{"formula": "GaSnBr3", "space_group": "R3c", "property": "electric field gradients and quadrupole couplings", "method": {"name": "r²SCAN+rVV10", "program": "dft", "known_error": "In our tests on 74 crystals, 83 quadrupole couplings of various elements lay typically 10% from the measured ones, and within 25% four times in five, though small ones can be far off."}, "notes": ["The gradients are for atoms at rest. Vzz is the tensor's principal value of largest size. A coupling is the size of eQVzz/h, for the isotope's tabulated quadrupole moment Q (Stone, IAEA, INDC(NDS)-0833, 2021).", "Spin–orbit coupling is left out, which can move the gradients at and beside Sn. In our tests it moved some heavy elements' by next to nothing, and Bi's in Bi₂Se₃ by over half.", "The remaining notes are on the crystal's structure and ground state.", "The gap of a halide in r²SCAN+rVV10 is typically 25 to 35% too narrow, by our tests."], "caution": "The crystal's structure or ground state is in some doubt; see the notes after the results.", "structure": {"cell": {"a": 8.362, "c": 16.401}, "sites": [["Ga", "6a", 0, 0, 0], ["Sn", "6a", 0, 0, 0.2332], ["Br", "18b", 0.0791, 0.4037, 0.2934]], "relaxed_in": "r²SCAN+rVV10", "starting_structure": "a calculated one from the Alexandria database"}, "values": {"sites": {"Ga": {"Vzz_1e21_V_per_m2": -1.11, "asymmetry": 0.0, "isotope": "69Ga", "quadrupole_coupling_size_MHz": 4.57, "highest_NQR_line_MHz": 2.28}, "Sn": {"Vzz_1e21_V_per_m2": -9.27, "asymmetry": 0.0}, "Br": {"Vzz_1e21_V_per_m2": 19.3, "asymmetry": 0.39, "Vzz_axis": "towards a neighbouring Sn", "isotope": "79Br", "quadrupole_coupling_size_MHz": 144, "highest_NQR_line_MHz": 73.8}}}, "ground_state": {"method": "r²SCAN+rVV10", "program": "dft", "energy_above_hull_meV_per_atom": 101, "magnetic_order": "none"}, "notes_on_the_results": {"notes": ["By Löwdin's projections, Br's p orbital along the axis of Vzz holds 1.66 electrons, and the two across it 1.83 each on average. These counts move charge from anions to cations, so they compare only between sites with like neighbours, and to about 0.03 electron. In our tests an imbalance of under 0.2 electron followed the gradient poorly.", "The remaining notes are on the crystal's structure and ground state.", "The crystal's relaxation moved far from the starting structure.", "Learned potentials relaxed some other structures of this formula and put them higher, and DFT didn't calculate them, so one may still be lower."]}, "run_times": {"this_property": ["r²SCAN+rVV10 single point with electric field gradients (10 atoms, 5×5×5 k-mesh): 35 s on 4 vCPUs (Intel Xeon).", "r²SCAN+rVV10 single point (10 atoms, 5×5×5 k-mesh): 47 s on 4 vCPUs (Intel Xeon).", "Together these used 5.5 vCPU-minutes."]}}